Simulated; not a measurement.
{"formula": "ZrPt6In", "space_group": "P4/mmm", "property": "relaxed structure and formation energy", "method": {"name": "r²SCAN", "program": "our DFT code", "known_error": "On alloys and other crystals with few anions or none in our tests, it missed measured formation enthalpies by 0.05 eV per atom and volumes by 1.5% on average. Its competing phases and elements may have used any of our builds. Put on one zero, their energies agreed within 0.13 meV per atom in nine of ten, but about one magnetic run in fifty ended in another state."}, "notes": ["A learned potential took the relaxation's first steps, and DFT finished it. No distortion of lower symmetry was looked for, except any that an order of spins or orbitals brings, so the crystal may be unstable against one.", "The values with spin–orbit coupling rest on a further run, with no atom moved. All the others leave it out. In our tests on six compounds, our DFT code and VASP differed by 0.01 eV per atom on average in the coupling's effect on the formation energy.", "The hull is built from a list of measured and predicted phases of these elements, in the same method. Most of those were relaxed by a learned potential and then loosely by DFT, which in a few left the potential's cell as it was.", "In our tests the cohesive energies of 22 transition metals missed by 0.4 eV per atom on average, and a compound carries its elements' errors in proportion.", "The states at the Fermi level are averaged over about 0.1 eV.", "A label such as Pt1 counts that element's sites, in the structure's order.", "The formation energy is relative to ω-Zr (lower in r²SCAN than its usual form), fcc Pt and tetragonal In.", "Our list of phases has no other structure of this formula, so none was compared."], "structure": {"cell": {"a": 4.022, "c": 8.019}, "sites": [["Zr", "1a", 0, 0, 0], ["Pt", "1c", 0.5, 0.5, 0], ["Pt", "1d", 0.5, 0.5, 0.5], ["Pt", "4i", 0, 0.5, 0.2459], ["In", "1b", 0, 0, 0.5]], "relaxed_in": "r²SCAN", "before_relaxation": {"source": "a calculated one from the Alexandria database", "space_group": "P4/mmm", "cell": {"a": 4.055, "c": 8.079}, "sites": [["Zr", "1a", 0, 0, 0], ["Pt", "1c", 0.5, 0.5, 0], ["Pt", "1d", 0.5, 0.5, 0.5], ["Pt", "4i", 0, 0.5, 0.2458], ["In", "1b", 0, 0, 0.5]]}}, "values": {"formation_energy_eV_per_atom": -0.814, "energy_above_hull_meV_per_atom": 0, "cohesive_energy_eV_per_atom": 6.09, "band_gap_eV": 0.0, "states_at_fermi_level_per_eV_per_atom": 0.49, "unenhanced_sommerfeld_coefficient_mJ_per_K2_per_mol_of_atoms": 1.16, "density_g_per_cm3": 17.62, "volume_Å3_per_atom": 16.22, "magnetic_order": "none", "formation_energy_with_spin_orbit_eV_per_atom": -0.778, "band_gap_with_spin_orbit_eV": 0.0, "states_at_fermi_level_with_spin_orbit_per_eV_per_atom": 0.49, "dimensions_of_bonding": 3, "is_polar": false, "nearest_neighbours_Å": {"Pt–Pt": 2.82, "Zr–Pt": 2.82, "Pt–In": 2.84}, "neighbours": {"Zr": "12 Pt (8 at 2.82 and 4 at 2.84 Å) [cuboctahedron]", "Pt1": "8 Pt at 2.82 Å and 4 Zr at 2.84 Å [cuboctahedron]", "Pt2": "4 In at 2.84 Å and 8 Pt at 2.86 Å [cuboctahedron]", "Pt3": "2 Zr at 2.82 Å, 8 Pt (2 at 2.82, 4 at 2.84 and 2 at 2.86 Å) and 2 In at 2.86 Å [cuboctahedron]", "In": "12 Pt (4 at 2.84 and 8 at 2.86 Å) [cuboctahedron]"}, "lowest_mixture_of_other_formulas": [{"formula": "ZrPt9In2", "space_group": "P4/mmm", "share_of_atoms": 0.5, "formation_energy_eV_per_atom": -0.692, "structure_is_from": "Alexandria"}, {"formula": "Zr2Pt9In", "space_group": "P4/mmm", "share_of_atoms": 0.5, "formation_energy_eV_per_atom": -0.92, "structure_is_from": "Alexandria"}], "energy_above_that_mixture_meV_per_atom": -8}, "notes_on_the_results": {"notes": ["The relaxed crystal is itself among the listed phases, one from Alexandria.", "No lower state came from starting with parallel spins."]}, "run_times": {"relaxation_and_ground_state": ["The learned potential PET-MAD, first guess at the structure, which DFT may not use (8 atoms): 19 s on 4 vCPUs (Intel Xeon).", "Our DFT code, r²SCAN single point, 5 runs (8 atoms): from 8 s (216 k-points, light settings) to 14 s (216 k-points, spin-polarised, light settings) on 4 vCPUs (AMD EPYC), summing to 54 s.", "Our DFT code, r²SCAN relaxation (8 atoms, 294 k-points, 5 steps): 16 s on 4 vCPUs (AMD EPYC).", "Our DFT code, r²SCAN single point with band energies (8 atoms, 384 k-points, bands at 160 k-points): 19 s on 4 vCPUs (AMD EPYC).", "Our DFT code, r²SCAN single point with density of states (8 atoms, 144 k-points, 1,152-point k-mesh for the density of states): 18 s on 4 vCPUs (AMD EPYC).", "Our DFT code, r²SCAN+SOC single point with density of states (8 atoms, 144 k-points, 1,152-point k-mesh for the density of states): 21 s on 16 vCPUs (AMD EPYC).", "Together these used 14 vCPU-minutes."]}}